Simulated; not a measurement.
{"formula": "CaPt2Sb2", "space_group": "P2_1/m", "property": "relaxed structure and formation energy", "method": {"name": "r²SCAN", "program": "our DFT code", "known_error": "On compounds other than oxides and halides in our tests, it missed measured formation enthalpies by 0.06 eV per atom and volumes by 1.6% on average. Its competing phases and elements may have used any of our builds. Put on one zero, their energies agreed within 0.13 meV per atom in nine of ten, but about one magnetic run in fifty ended in another state."}, "notes": ["The values with spin–orbit coupling rest on a further run, with no atom moved. All the others leave it out. In our tests on six compounds, our DFT code and VASP differed by 0.01 eV per atom on average in the coupling's effect on the formation energy.", "The hull is built from a list of measured and predicted phases of these elements, in the same method. Most of those were relaxed by a learned potential and then loosely by DFT, which in a few left the potential's cell as it was.", "In our tests the cohesive energies of 22 transition metals missed by 0.4 eV per atom on average, and a compound carries its elements' errors in proportion.", "The states at the Fermi level are averaged over about 0.1 eV.", "A label such as Pt1 counts that element's sites, in the structure's order.", "The formation energy is relative to fcc Ca, fcc Pt and rhombohedral Sb.", "Our list of phases has no other structure of this formula, so none was compared."], "structure": {"cell": {"a": 4.924, "b": 4.533, "c": 10.27, "beta": 97.18}, "sites": [["Ca", "2e", 0.2226, 0.25, 0.2646], ["Pt", "2e", 0.2152, 0.25, 0.8751], ["Pt", "2e", 0.68, 0.25, 0.5002], ["Sb", "2e", 0.2049, 0.25, 0.6192], ["Sb", "2e", 0.7429, 0.25, 0.9843]], "relaxed_in": "r²SCAN", "before_relaxation": {"source": "a calculated one from the Alexandria database", "space_group": "P2_1/m", "cell": {"a": 5.006, "b": 4.592, "c": 10.231, "beta": 98.28}, "sites": [["Ca", "2e", 0.2146, 0.25, 0.264], ["Pt", "2e", 0.2079, 0.25, 0.8744], ["Pt", "2e", 0.6759, 0.25, 0.4991], ["Sb", "2e", 0.2017, 0.25, 0.6152], ["Sb", "2e", 0.7398, 0.25, 0.9845]]}}, "values": {"formation_energy_eV_per_atom": -0.784, "energy_above_hull_meV_per_atom": 68, "cohesive_energy_eV_per_atom": 4.49, "band_gap_eV": 0.0, "states_at_fermi_level_per_eV_per_atom": 0.36, "unenhanced_sommerfeld_coefficient_mJ_per_K2_per_mol_of_atoms": 0.84, "density_g_per_cm3": 9.84, "volume_Å3_per_atom": 22.74, "magnetic_order": "none", "formation_energy_with_spin_orbit_eV_per_atom": -0.755, "band_gap_with_spin_orbit_eV": 0.0, "states_at_fermi_level_with_spin_orbit_per_eV_per_atom": 0.37, "dimensions_of_bonding": 3, "is_polar": false, "nearest_neighbours_Å": {"Pt–Sb": 2.62, "Ca–Pt": 3.09}, "neighbours": {"Ca": "9 Pt (5 at 3.09 to 3.33 and 4 at 3.82 to 4.00 Å) and 8 Sb at 3.41 to 3.70 Å [1 more Sb at 4.09 Å]", "Pt1": "5 Sb at 2.62 to 2.71 Å and 5 Ca (2 at 3.33, 2 at 3.98 and 1 at 4.00 Å)", "Pt2": "4 Sb (2 at 2.67, 1 at 2.72 and 1 at 2.77 Å), 2 Pt at 2.88 Å and 3 Ca (1 at 3.09 and 2 at 3.30 Å)", "Sb1": "5 Pt at 2.62 to 2.77 Å and 5 Ca (2 at 3.41, 1 at 3.65 and 2 at 3.70 Å)", "Sb2": "4 Pt (2 at 2.68, 1 at 2.70 and 1 at 2.71 Å), 4 Sb (2 at 3.34 and 2 at 3.38 Å) and 3 Ca (2 at 3.44 and 1 at 3.49 Å) [1 more Ca at 4.09 Å]"}, "lowest_mixture_of_other_formulas": [{"formula": "PtSb2", "space_group": "Pa-3", "share_of_atoms": 0.4, "formation_energy_eV_per_atom": -0.53, "structure_is_from": "the Materials Project"}, {"formula": "CaPtSb", "space_group": "Pnma", "share_of_atoms": 0.4, "formation_energy_eV_per_atom": -1.086, "structure_is_from": "the Materials Project"}, {"formula": "CaPt2", "space_group": "Fd-3m", "share_of_atoms": 0.2, "formation_energy_eV_per_atom": -1.024, "structure_is_from": "the Materials Project"}], "energy_above_that_mixture_meV_per_atom": 68}, "notes_on_the_results": {"notes": ["DFT reaches this structure both by itself and after a learned potential has taken the relaxation's first steps. No distortion of lower symmetry was looked for, except any that an order of spins or orbitals brings, so the crystal may be unstable against one.", "No lower state came from starting with parallel spins."]}, "run_times": {"relaxation_and_ground_state": ["The learned potential PET-MAD, first guess at the structure, which DFT may not use (10 atoms): 16 s on 4 vCPUs (AMD EPYC).", "Our DFT code, r²SCAN single point, 3 runs (10 atoms): from 17 s to 20 s (both of those: 50 k-points, spin-polarised) on 4 vCPUs (AMD EPYC), summing to 54 s.", "Our DFT code, r²SCAN single point, 3 runs (10 atoms): from 8 s (144 k-points, spin-polarised, light settings) to 15 s (420 k-points) on 16 vCPUs (AMD EPYC), summing to 32 s.", "Our DFT code, r²SCAN relaxation, 4 runs (10 atoms): from 8 s (64 k-points, 5 steps) to 32 s (420 k-points, 6 steps) on 16 vCPUs (AMD EPYC), summing to 79 s.", "Our DFT code, r²SCAN single point with band energies (10 atoms, 196 k-points, bands at 296 k-points): 25 s on 16 vCPUs (AMD EPYC).", "Our DFT code, r²SCAN single point with density of states (10 atoms, 96 k-points, 768-point k-mesh for the density of states): 15 s on 16 vCPUs (AMD EPYC).", "Our DFT code, r²SCAN+SOC single point with density of states (10 atoms, 96 k-points, 768-point k-mesh for the density of states): 51 s on 16 vCPUs (AMD EPYC).", "Together these used 59 vCPU-minutes."]}}